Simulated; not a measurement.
{"formula": "Al2O3", "space_group": "Pbca", "property": "lattice thermal conductivity", "of": {"temperature_K": 300}, "method": {"name": "the phonons' Boltzmann equation with three-phonon, four-phonon and isotope scattering, and wave-like tunnelling between branches, on forces from r²SCAN", "program": "The DFT code, phono3py 4.13 and FourPhonon 1.3, with our own scripts for the force constants", "known_error": "In our test of r²SCAN near 300 K on 44 crystals that are bonded in three dimensions, it lay typically 13% above single crystals' measured values and 50% above polycrystals', and one in ten was off by a factor of 2."}, "notes": ["The conductivity is a mean over directions, for the perfect lattice as it is at 0 K, whether or not that survives to this temperature.", "The force constants were fitted to the forces in 36 randomly displaced supercells, with Born charges found by perturbation theory with r²SCAN.", "The strongest bonds set the cubic forces' share, which says little of a loosely held atom.", "The carriers' medians are weighted by the heat that each mode carries, and that of the free path needn't be the product of the other two. These medians follow whichever modes still carry the heat, so more scattering can raise them.", "Branches are counted from the lowest at each wavevector.", "The phonons' mesh has 105 wavevectors, and a listed mode's share of the heat is that of all its equivalent wavevectors together. The modes nearest Γ also stand for the longer waves that the mesh misses, so their shares, and those of the lowest frequencies, depend on the mesh.", "Tunnelling between branches is in the conductivity, and is left out of the shares of the heat and of the medians.", "An element's sites are numbered in the order in which the structure lists them.", "Wavevectors q are in the reciprocal axes of the conventional cell.", "The remaining notes are on the crystal's structure and ground state.", "The gap in r²SCAN is typically 20 to 30% too narrow, by our tests."], "structure": {"cell": {"a": 4.782, "b": 5.042, "c": 13.955}, "sites": [["Al", "8c", 0.0003, 0.1834, 0.0731], ["Al", "8c", 0.0024, 0.2455, 0.3216], ["O", "8c", 0.1433, 0.1165, 0.2033], ["O", "8c", 0.1532, 0.6649, 0.5498], ["O", "8c", 0.1976, 0.5385, 0.8766]], "relaxed_in": "r²SCAN", "starting_structure": "a calculated one from the Materials Project"}, "values": {"conductivity_W_per_m_K": 20, "conductivity_by_axis_W_per_m_K": {"a": 22, "b": 18, "c": 18}, "isotopically_pure_conductivity_W_per_m_K": 20, "conductivity_in_100_nm_grains_W_per_m_K": 13, "conductivity_by_axis_within_one_100_nm_grain_W_per_m_K": {"a": 15, "b": 13, "c": 11}, "frequency_below_which_heat_is_carried_in_100_nm_grains_cm-1": {"50%": 183, "90%": 403}, "percent_of_heat_by_the_lowest_three_branches_in_100_nm_grains": 42, "lattice_thermal_diffusivity_mm2_per_s": 6.3, "isochoric_heat_capacity_MJ_per_m3_K": 3.13, "heat_carriers": {"median_free_path_nm": 46, "median_speed_km_per_s": 6.1, "median_lifetime_ps": 6.0, "percent_of_heat_capacity_that_carries_half_the_heat": 0.9}, "frequency_below_which_heat_is_carried_cm-1": {"50%": 142, "90%": 325}, "percent_of_heat_by_frequency_cm-1": {"0 to 100": 24, "100 to 150": 26, "150 to 200": 20, "200 to 250": 12, "250 to 300": 6, "300 to 350": 3, "350 to 400": 3, "400 to 450": 2, "over 450": 4}, "percent_of_heat_by_branch": {"1": 18, "2": 22, "3": 14, "4": 7, "5": 12, "6": 2, "7 to 120": 26}, "modes_that_carry_the_most_heat": [{"branch": 1, "at": "q = (0, 0, 1/3)", "equivalent_wavevectors": 2, "frequency_cm-1": 52, "speed_km_per_s": 6.5, "lifetime_ps": 65, "percent_of_heat": 4.7}, {"branch": 3, "at": "q = (1/7, 0, 0)", "equivalent_wavevectors": 2, "frequency_cm-1": 112, "speed_km_per_s": 11, "lifetime_ps": 17, "percent_of_heat": 4.6}, {"branch": 5, "at": "q = (1/7, 0, 1/3)", "equivalent_wavevectors": 4, "frequency_cm-1": 142, "speed_km_per_s": 11, "lifetime_ps": 10, "percent_of_heat": 4.3}, {"branch": 2, "at": "q = (0, 0, 1/3)", "equivalent_wavevectors": 2, "frequency_cm-1": 54, "speed_km_per_s": 6.7, "lifetime_ps": 43, "percent_of_heat": 3.3}, {"branch": 2, "at": "q = (0, 1/5, 0)", "equivalent_wavevectors": 2, "frequency_cm-1": 87, "speed_km_per_s": 6.4, "lifetime_ps": 23, "percent_of_heat": 2.9}, {"branch": 2, "at": "q = (1/7, 1/5, 1/3)", "equivalent_wavevectors": 8, "frequency_cm-1": 122, "speed_km_per_s": 6.2, "lifetime_ps": 9.5, "percent_of_heat": 2.9}, {"branch": 5, "at": "q = (0, 1/5, 1/3)", "equivalent_wavevectors": 4, "frequency_cm-1": 165, "speed_km_per_s": 10, "lifetime_ps": 6.1, "percent_of_heat": 2.8}, {"branch": 2, "at": "q = (1/7, 0, 0)", "equivalent_wavevectors": 2, "frequency_cm-1": 67, "speed_km_per_s": 6.6, "lifetime_ps": 29, "percent_of_heat": 2.8}], "heat_capacity_weighted_anharmonic_linewidth_percent_of_frequency": 0.83, "cubic_forces_at_classical_thermal_displacements_percent_of_harmonic": 10, "four_phonon_percent_of_heat_carrying_phonons_scattering": 3, "tunnelling_percent_of_conductivity": 6}, "measured": ["Measured on Al2O3 (R-3c): thermal conductivity 29 W/(m K) (density 3800 kg/m3).", "Measured on Al2O3 (sapphire, R-3c): thermal conductivity 30.3 W/(m K) (single crystal, in the basal plane, 298 K).", "Measured on Al2O3 (sapphire, R-3c): thermal conductivity 42 W/(m K) (single crystal, along c).", "Measured on Al2O3 (alumina): thermal conductivity 35 W/(m K).", "Measured on Al2O3 (corundum, R-3c): thermal conductivity 0.3 W/(cm K) (in the basal plane, 298 K).", "Measured on Al2O3 (sapphire, R-3c): thermal conductivity 40 W/(m K) (single crystal, along c, 298 K).", "Measured on Al2O3 (phase not stated): thermal conductivity 0.29 W/(cm K) (ceramic, 99 wt% Al2O3).", "Measured on Al2O3 (corundum, R-3c): thermal conductivity 0.3 W/(cm K), or 30 W/(m K) (in the basal plane, 298 K).", "Measured on Al2O3 (sapphire, R-3c): thermal conductivity 35 W/(m K) (single crystal, along c, 311 K, high vacuum apparatus)."], "ground_state": {"method": "r²SCAN", "program": "dft", "energy_above_hull_meV_per_atom": 52, "magnetic_order": "none"}, "notes_on_the_results": {"notes": ["The conductivity would be 3% higher without four-phonon scattering, and unchanged in the relaxation-time approximation.", "Our own correction for the longest sound waves, which phono3py's mesh samples poorly, gives 16% of the conductivity.", "The grains' walls are taken to scatter every phonon. The conductivity in grains includes 1.3 W/(m K) of tunnelling, which was calculated again with the walls' scattering added to the modes' widths. The values by axis within one grain include tunnelling.", "Tunnelling isn't calculated again for the mean values without four-phonon scattering and with one isotope of each element, but is held at 1.2 W/(m K).", "By the fitted force constants, the lowest optical mode at Γ is 141 cm⁻¹, moving the atoms mostly along b, with 53% of its kinetic energy on Al (35% on Al1 and 18% on Al2) and 47% on O (22% on O2 and 19% on O3); and the lowest mode of the waves that double the cell, at q = (0, 0, 1/2), is 78 cm⁻¹, moving the atoms mostly along b, with 54% of its kinetic energy on Al (27% on Al1 and 27% on Al2) and 46% on O (16% on O3 and 16% on O2). A mode can be low because its atoms are heavy, so these shares needn't show which atom is held most loosely.", "A separate calculation of its harmonic spectrum, by frozen waves, found no imaginary mode at its own wavevectors.", "The remaining notes are on the crystal's structure and ground state.", "The crystal lies 52 meV per atom above another structure of this formula, a measured one (COD 2300448) in space group R-3c."]}, "run_times": {"this_property": ["Drawing of randomly displaced supercells: 4 s on 4 vCPUs (AMD EPYC).", "r²SCAN single point, 40 runs: from 9 s (160 atoms, 2 k-points) to 80 s (200 atoms, 4 k-points) on 16 vCPUs, summing to 15 min.", "r²SCAN DFPT permittivity and Born charges with their ground state (40 atoms, 32 k-points, further k-points of its own for the field's response): 29 s on 16 vCPUs (Intel Xeon).", "phono3py and FourPhonon, phonon Boltzmann transport with three-phonon scattering and randomly sampled four-phonon processes, after a fit of force constants to given forces (40 atoms, 105 three-phonon q-points): 8.1 min on 16 vCPUs (AMD EPYC).", "Together these used 6.4 vCPU-hours."]}}